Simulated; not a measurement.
{"formula": "VCr5Ge2", "space_group": "P-4m2", "property": "electric field gradients and quadrupole couplings", "method": {"name": "r²SCAN", "program": "dft", "known_error": "In our tests on 74 crystals, none a known magnet or with a U, 83 quadrupole couplings lay typically 10% from the measured ones, but small ones can be far off, and in four salts with nearly degenerate d orbitals Fe's Mössbauer splittings were mostly 1.6 to 3 times too large."}, "notes": ["The gradients are for atoms at rest. Vzz is the tensor's principal value of largest size. A coupling is the size of eQVzz/h, for the isotope's tabulated quadrupole moment Q (Stone, IAEA, INDC(NDS)-0833, 2021). A site's number counts its element's sites in the structure's order.", "The gradients are those of the magnetic state, whose order, uneven filling of the orbitals or slight distortion can give a site a gradient or an asymmetry that the structure's symmetry forbids. Where it makes a site's atoms differ, the largest is given. An NQR line leaves out the hyperfine field of that order, which would split it.", "The remaining notes are on the crystal's structure and ground state.", "r²SCAN puts the magnetic metals Cr, Fe and Co too low in energy beside many of their compounds, so one that has been made can seem unstable, most of all where that element is among its competing phases.", "r²SCAN can give a metal moments that are too large, or that the real one lacks, and can choose the wrong order."], "caution": "Some of these results are doubtful; see the notes after them.", "values": {"sites": {"V": {"Vzz_1e21_V_per_m2": 0.64, "asymmetry": 0.0, "Vzz_axis": "along c (towards a neighbouring Cr)", "isotope": "51V", "quadrupole_coupling_size_MHz": 0.81, "highest_NQR_line_MHz": 0.174}, "Cr1": {"Vzz_1e21_V_per_m2": 0.85, "asymmetry": 0.0, "isotope": "53Cr", "quadrupole_coupling_size_MHz": 3.1, "highest_NQR_line_MHz": 1.55}, "Cr2": {"Vzz_1e21_V_per_m2": 0.29, "asymmetry": 0.29, "isotope": "53Cr", "quadrupole_coupling_size_MHz": 1.04, "highest_NQR_line_MHz": 0.525}, "Ge": {"Vzz_1e21_V_per_m2": -0.81, "asymmetry": 0.6, "isotope": "73Ge", "quadrupole_coupling_size_MHz": 3.85, "highest_NQR_line_MHz": 0.623}}}, "structure": {"cell": {"a": 4.582, "c": 4.571}, "sites": [["V", "1a", 0, 0, 0], ["Cr", "1d", 0, 0, 0.5], ["Cr", "4k", 0.2522, 0.5, 0.2476], ["Ge", "2g", 0, 0.5, 0.7456]], "relaxed_in": "r²SCAN", "starting_structure": "a calculated one from the Open Quantum Materials Database"}, "ground_state": {"method": "r²SCAN", "program": "dft", "energy_above_hull_meV_per_atom": 71, "magnetic_order": "ferrimagnetic"}, "notes_on_the_results": {"notes": ["By Löwdin's projections, V's d orbitals hold 4.02 electrons, and dxy + dx²−y² − (dxz + dyz)/2 − dz² is −0.10, with z along the axis of Vzz. These counts move charge from anions to cations, so they compare only between sites with like neighbours, and to about 0.03 electron. A positive imbalance makes Vzz more positive, but uneven p orbitals, which aren't counted, often outweigh it.", "At Cr1, Cr2 and Ge, a coarser mesh of k-points may change the gradient by up to a quarter, or by 0.04 × 10²¹ V/m² where it is small."]}, "run_times": {"this_property": ["r²SCAN single point with electric field gradients, 2 runs (8 atoms, spin-polarised): 81 s (1,936 k-points) and 2.1 min (3,888 k-points) on 16 vCPUs (AMD EPYC).", "r²SCAN single point (8 atoms, 896 k-points, spin-polarised): 2.8 min on 4 vCPUs (AMD EPYC).", "Together these used 66 vCPU-minutes."]}}